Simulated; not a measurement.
{"property": "formation energy and charge levels of a defect in a 2D semiconductor or insulator", "host": "monolayer SnO (litharge type)", "formula": "SnO", "defect": "H on a site of O", "symbol": "H_O", "series": ["Atoms on a site of O, in monolayer SnO, with what is put in changing", "Monolayers with H on the site of an anion, with the host changing"], "method": "Plane-wave PAW DFT in our DFT code, on a free-standing monolayer that repeats only in its plane, with no symmetry and no vibrations. r²SCAN+rVV10 made 67 rough relaxations in a cell of 64 sites at one k-point, from different sites, remade bonds, random moves and net spins, and from the lowest neutral shapes among 120 relaxations in a learned potential. The search had no starts from the learned potential PET-MAD. In 3,051 other cases its starts gave a neutral form over 0.1 eV (4% of a typical gap) below the other first starts' in 1.0%, and such a form of another defect in 2.4%. That test covered only neutral states. r²SCAN+rVV10 relaxed the lowest few at each charge in the main cell of 100 sites at Γ, and HSE06, which has no dispersion here, relaxed the lowest few of those, and each charge's shape at the next. r²SCAN+rVV10 also tried HSE06's lowest. rev-vdW-DF2 relaxed only r²SCAN+rVV10's lowest, or failing that HSE06's. Each of these three functionals has its own lattice, which is held. Forces were brought under 0.025 eV/Å. The charges from −2 to +2 were tried. The screened hybrid is a single point on HSE06's structure. It is r²SCAN with a share of exact exchange that follows the sheet's calculated screening, from 21% at short range to 100% at long range. Spin–orbit coupling is only in the values that name it, which are single points with any moment along the normal. Each listed charge's lowest state in the main cell was tested by our DFT code's search for lower electronic states. A charged cell is corrected to a lone defect by our own form of the dielectric-slab correction (after Komsa and others, Phys. Rev. X 4, 031044), with r²SCAN+rVV10's static polarisabilities and the far atoms' potentials.", "lab_check_and_known_error": "This kind missed its lab check for levels, sites and ionisation energies, and passed it for the type of doping. The levels were measured by tunnelling in Mo and W dichalcogenides on substrates, while these sheets are free, and are themselves uncertain by 0.1 to 0.35 eV. With spin–orbit shifts added, HSE06's one-electron levels missed 21 measured depths by 0.30 eV on average (14% of the gap, against a mark of 10%), mostly by being shallower, and ordered 87% of clearly different pairs rightly. Its charge transition levels missed 12 by 0.29 eV (15%), the screened hybrid's by 0.27 (14%), and both ordered only 55% rightly. HSE06 had the measured type of doping in 24 of 26 cases, and the site, shape or spin in 10 of 14, some of them measured on thicker crystals, and two hosts' ionisation energies missed by 3% on average. Before doubtful measurements were set aside those were 25 of 29, 10 of 15 and, for three hosts, 6%. No formation energy was checked against a measurement. In r²SCAN+rVV10, and mostly in Mo and W dichalcogenides, a cell about twice as large moved formation energies and levels by 0.02 eV on average (under 1% of the mean energy or gap), though a shallow carrier's can move by 0.2. In that functional VASP repeated 49 formation energies to 0.02 eV on average (0.7% of their mean size), and 99 levels to under 0.01 eV (0.3% of the gap). In 59 cases from across this kind, a search with three times the starts found an HSE06 state that was over 0.1 eV lower (4% of a typical gap) at 10 of 195 charges, by up to 0.85 eV, though at none in a Mo or W dichalcogenide.", "definitions": "A defect counts as named while its guests stay near their sites and no other atom leaves its own by most of a bond. Other defects of the same atoms, such as swaps, weren't searched in full. Charge transition levels are thermodynamic, between the lowest shapes and spins found at each charge, and include the weakly screened energy of charging a sheet in vacuum. Of the band gaps, only the screened hybrid's and G₀W₀'s have that energy too, so a level just beyond another method's edge (a negative depth) can be inside a free sheet's gap. The screened hybrid's depths can be a few tenths of an eV too large, as its gap is mostly wider than G₀W₀'s and lacks spin–orbit coupling. A substrate or a dielectric would narrow the gap, and make donors and acceptors shallower. A carrier spreads over the cell if its mean weight on the outer half of the atoms is over 60% of that on all. A charge that is only such a carrier isn't counted, and a method that doesn't hold a charge has no value for its levels. A defect that is positive at mid-gap acts as a donor, and one that is negative as an acceptor, while a neutral one may still be a deep trap. There two charges are given where a level lies within 0.1 eV, and a neutral defect's spread carrier counts as given up. The screening length is 2π times the in-plane polarisability. One-electron levels are Kohn–Sham eigenvalues above that method's valence band, aligned by the far atoms with no charge correction. They're among the ten bands on either side of the last filled one, less those that spread over the cell. Without spin or spin–orbit coupling each holds two electrons. HSE06's solid reservoirs have r²SCAN+rVV10's cells, which are scaled to its own minimum unless they hold layers, chains or molecules. In a limit that is rich in one of the host's elements, the monolayer sets the other's, and no further compound is considered. A method in which the monolayer is unstable against its elements has no such limits. Heights count from the bent sheet, and nearest atoms are in Å from the defect's middle, with z along the normal. Moments are Hirshfeld's. A small v is a vacancy.", "notes": ["The defects' structures include a slight distortion of the whole sheet.", "At the charge +2, r²SCAN+rVV10 didn't hold a further hole at the defect.", "In the screened hybrid the charge -2 isn't listed as stable, since it's the lowest only at Fermi levels where the perfect sheet itself traps carriers, or within 0.05 eV of those."], "host_values": {"lattice_constants_Å": {"HSE06": [3.778], "r²SCAN+rVV10": [3.755], "rev-vdW-DF2": [3.815]}, "bonds_in_HSE06_Å": {"Sn–O": [2.22]}, "band_gap_eV": {"HSE06": 3.99, "screened hybrid": 5.62, "r²SCAN+rVV10": 3.42, "rev-vdW-DF2": 3.05, "r²SCAN+rVV10 with spin–orbit coupling": 3.41, "G₀W₀ from r²SCAN, on HSE06's structure": 5.5}, "valence_band_from_the_vacuum_eV": {"HSE06": -6.1, "screened hybrid": -7.05, "r²SCAN+rVV10": -5.85, "rev-vdW-DF2": -5.58, "r²SCAN+rVV10 with spin–orbit coupling": -5.86}, "static_screening_length_in_r²SCAN+rVV10_Å": 35.6, "carriers_trapped_by_the_perfect_sheet": {"about": "In the same cells and methods, the sheet with no defect was searched for a pair of holes or of electrons that traps itself, from joined atoms and broken bonds, and in HSE06 for a single carrier, from a few distortions. A positive depth means that they are lower trapped than in the band, and a negative one that the state is metastable. No barrier to trapping was calculated, and none of this was checked against a measurement.", "states": [{"carriers": "an electron", "structure_in_HSE06": "Of the host's atoms, these have drawn apart: O–Sn from 2.22 to 3.40 Å (×2). The sheet bends by 0.2 Å across the cell. The largest moment is 0.62 μB, on Sn.", "transition": "(0/-1)", "below_the_conduction_band_eV": {"HSE06": 0.28, "screened hybrid": 0.99}}, {"carriers": "two electrons", "structure_in_HSE06": "Of the host's atoms, these have drawn together: Sn–Sn from 3.78 to 2.96 Å. Of the host's atoms, these have drawn apart: O–Sn from 2.22 to 3.37 Å (×2) and O–Sn from 2.22 to 3.41 Å (×2). The sheet bends by 0.2 Å across the cell.", "transition": "(0/-2)", "below_the_conduction_band_eV": {"HSE06": 0.14, "screened hybrid": 0.84, "r²SCAN+rVV10": -0.21}}, {"carriers": "a hole", "structure_in_HSE06": "No bond is made or broken. The largest moment is 0.52 μB, on Sn.", "transition": "(+1/0)", "above_the_valence_band_eV": {"HSE06": 0.01, "screened hybrid": 0.78}}, {"carriers": "two holes", "structure_in_HSE06": "One O lies 0.25 Å from the sheet's middle plane, with 1 O at 1.45 Å and 2 Sn at 2.18 and 2.20 Å. A site of O is empty, and around it Sn–Sn is 3.74, 3.85, 3.89, 4.02, 4.16 and 4.33 Å, against 3.54 and 3.78 Å in the perfect sheet. Of the host's atoms, these have drawn apart: O–Sn from 2.22 to 2.68 Å and O–Sn from 2.22 to 2.90 Å. The sheet bends by 0.3 Å across the cell.", "transition": "(+2/0)", "above_the_valence_band_eV": {"HSE06": -1.02, "screened hybrid": -0.39, "r²SCAN+rVV10": -1.55}}]}, "formation_energy_eV_per_formula_unit": {"HSE06": -2.35, "r²SCAN+rVV10": -2.63, "rev-vdW-DF2": -2.62}}, "formation_energy_when_neutral_eV": {"from H₂ gas and O₂ gas": {"HSE06": 4.39, "r²SCAN+rVV10": 4.6, "rev-vdW-DF2": 4.4}, "on the two limits": "They are lower bounds, since a guest's own compounds with the host's elements may form first, which can raise them by several eV.", "Sn-rich, with H from H₂ gas": {"HSE06": 2.04, "r²SCAN+rVV10": 1.97, "rev-vdW-DF2": 1.78}, "O-rich, with H from H₂ gas": {"HSE06": 4.39, "r²SCAN+rVV10": 4.6, "rev-vdW-DF2": 4.4}}, "charge_with_the_Fermi_level_at_mid_gap": {"HSE06": "+1", "screened hybrid": "+1", "r²SCAN+rVV10": "+1", "rev-vdW-DF2": "+1"}, "charges_stable_within_the_gap": {"HSE06": [1, 0, -1], "screened hybrid": [1, 0, -1]}, "charge_transition_levels": [{"transition": "(+1/0)", "from_the_vacuum_eV": {"HSE06": -3.69, "screened hybrid": -3.79, "r²SCAN+rVV10": -3.94, "rev-vdW-DF2": -3.76, "r²SCAN+rVV10 with spin–orbit coupling": -3.96}, "above_the_valence_band_eV": {"HSE06": 2.41, "screened hybrid": 3.26, "r²SCAN+rVV10": 1.91, "rev-vdW-DF2": 1.83, "r²SCAN+rVV10 with spin–orbit coupling": 1.9}, "below_the_conduction_band_eV": {"HSE06": 1.58, "screened hybrid": 2.36, "r²SCAN+rVV10": 1.51, "rev-vdW-DF2": 1.22, "r²SCAN+rVV10 with spin–orbit coupling": 1.51}}, {"transition": "(0/-1)", "from_the_vacuum_eV": {"HSE06": -3.15, "screened hybrid": -3.19, "r²SCAN+rVV10": -3.16, "rev-vdW-DF2": -3.12, "r²SCAN+rVV10 with spin–orbit coupling": -3.19}, "above_the_valence_band_eV": {"HSE06": 2.95, "screened hybrid": 3.86, "r²SCAN+rVV10": 2.69, "rev-vdW-DF2": 2.47, "r²SCAN+rVV10 with spin–orbit coupling": 2.67}, "below_the_conduction_band_eV": {"HSE06": 1.04, "screened hybrid": 1.76, "r²SCAN+rVV10": 0.73, "rev-vdW-DF2": 0.58, "r²SCAN+rVV10 with spin–orbit coupling": 0.74}}, {"transition": "(-1/-2)", "from_the_vacuum_eV": {"HSE06": -1.99, "screened hybrid": -2.11, "r²SCAN+rVV10": -1.99, "rev-vdW-DF2": -1.86, "r²SCAN+rVV10 with spin–orbit coupling": -2.02}, "above_the_valence_band_eV": {"HSE06": 4.11, "screened hybrid": 4.95, "r²SCAN+rVV10": 3.86, "rev-vdW-DF2": 3.72, "r²SCAN+rVV10 with spin–orbit coupling": 3.84}, "below_the_conduction_band_eV": {"HSE06": -0.12, "screened hybrid": 0.67, "r²SCAN+rVV10": -0.45, "rev-vdW-DF2": -0.68, "r²SCAN+rVV10 with spin–orbit coupling": -0.44}, "notes_on_the_results": {"caution": ["In HSE06 and the screened hybrid the perfect sheet's own level for trapped electrons is deeper than this one or within 0.2 eV of it, so in this step the defect holds them little better, if at all."]}}], "agreement_of_the_methods": "HSE06, r²SCAN+rVV10 and rev-vdW-DF2 agree on the sign of the formation energy from the elements, and span 0.21 eV, or 5% of the largest. HSE06, screened hybrid, r²SCAN+rVV10 and rev-vdW-DF2 agree on its charge at mid-gap. From the vacuum, the 4 functionals' (+1/0) levels span 0.25 eV, or 6% of HSE06's gap. From the vacuum, the 4 functionals' (0/-1) levels span 0.07 eV, or 2% of HSE06's gap. From the vacuum, the 4 functionals' (-1/-2) levels span 0.25 eV, or 6% of HSE06's gap.", "states": [{"charge": 1, "method": "HSE06", "net_spin_μB": 0, "structure": "One H lies 0.48 Å along the normal and 0.56 Å sideways from a site of O, with 1 Sn at 1.97 Å. From it, that site's other neighbours are 3 Sn at 2.23 (×2) and 2.98 Å.", "Bader_charges_e": ["H -0.54"], "one_electron_levels_in_the_gap_eV": {"HSE06": ["3.18: empty, 69% on Sn, 23% on O, 9% on H", "3.82: empty, 66% on Sn, 29% on O, 5% on H", "3.89 (×2): empty, 70% on Sn, 28% on O"], "r²SCAN+rVV10 with spin–orbit coupling": ["2.56 (×2): empty", "3.22 (×2): empty", "3.30 (×4): empty"]}, "charge_correction_eV": 0.75, "nearest_atoms": ["H 0.00 0.00 0.51", "Sn 1.32 0.00 -0.95", "Sn -2.32 0.00 -1.35", "Sn -0.43 -2.05 1.26", "Sn -0.43 2.05 1.26", "O -2.03 -1.68 -0.09", "O -2.03 1.67 -0.09", "O 1.36 2.08 0.01", "O 1.36 -2.08 0.01", "O 3.10 0.00 0.22"]}, {"charge": 0, "method": "HSE06", "net_spin_μB": 1, "structure": "One H lies 1.03 Å along the normal and 0.31 Å sideways from a site of O, with 2 Sn at 2.04 Å. From it, that site's other neighbours are 2 Sn at 2.69 and 3.01 Å.", "largest_moments_μB": ["Sn 0.37", "Sn 0.28"], "Bader_charges_e": ["H -0.53"], "one_electron_levels_in_the_gap_eV": {"HSE06": ["0.05: up, filled, 60% on Sn, 30% on O, 10% on H", "2.09: up, filled, 75% on Sn, 19% on O, 6% on H", "3.85: up, empty, 68% on Sn, 28% on O", "3.92 (×2): up, empty, 70% on Sn, 28% on O", "0.12: down, filled, 60% on Sn, 27% on O, 12% on H", "3.17: down, empty, 74% on Sn, 21% on O, 5% on H", "3.90: down, empty, 68% on Sn, 28% on O"], "r²SCAN+rVV10 with spin–orbit coupling": ["0.09: filled", "0.12: filled", "1.81: filled", "2.66: empty", "3.29: empty", "3.34 (×2): empty", "3.37 (×2): empty"]}, "nearest_atoms": ["H -0.16 0.00 1.08", "Sn 1.76 0.00 -1.24", "Sn 0.04 -2.01 1.38", "Sn 0.04 2.01 1.38", "Sn -1.67 0.00 -1.15", "O 1.69 -1.74 0.06", "O 1.69 1.73 0.06", "O -1.66 -1.93 0.02", "O -1.66 1.93 0.02"], "next_states_found": [{"higher_by_eV": {"HSE06": 0.01}, "net_spin_μB": 1, "structure": "One H lies 1.11 Å along the normal from a site of O, with 2 Sn at 2.02 Å. From it, that site's other neighbours are 2 Sn at 2.90 and 2.93 Å."}]}, {"charge": -1, "method": "HSE06", "net_spin_μB": 0, "structure": "One H lies 1.20 Å along the normal and 0.24 Å sideways from a site of O, with 2 Sn at 1.99 Å. From it, that site's other neighbours are 2 Sn at 2.95 and 3.06 Å. Of the host's atoms, these have drawn together: Sn–Sn from 3.78 to 3.13 Å. Of the host's atoms, these have drawn apart: O–Sn from 2.22 to 2.86 Å and O–Sn from 2.22 to 2.97 Å. The sheet bends by 0.3 Å across the cell.", "Bader_charges_e": ["H -0.50"], "one_electron_levels_in_the_gap_eV": {"HSE06": ["0.05: filled, 59% on Sn, 41% on O", "0.26: filled, 61% on Sn, 23% on O, 16% on H", "2.07: filled, 81% on Sn, 16% on O", "3.76: empty, 71% on Sn, 27% on O", "3.88: empty, 72% on Sn, 24% on O"], "r²SCAN+rVV10 with spin–orbit coupling": ["0.04 (×2): filled", "0.11 (×2): filled", "0.29 (×2): filled", "1.94 (×2): filled", "3.24 (×2): empty"]}, "charge_correction_eV": 0.72, "nearest_atoms": ["H -0.12 0.00 1.28", "Sn 1.49 0.00 -1.32", "Sn -0.01 -1.98 1.43", "Sn -0.01 1.98 1.43", "Sn -1.64 0.00 -1.24", "O 1.65 1.68 0.10", "O 1.65 -1.68 0.10", "O -1.75 1.79 0.11", "O -1.75 -1.79 0.11"]}, {"charge": -2, "method": "HSE06", "net_spin_μB": 1, "structure": "One Sn lies 0.75 Å outwards and 0.83 Å sideways from a site of Sn, with 1 O at 2.25 Å and 1 Sn at 3.04 Å. From it, that site's other neighbours are 2 O at 3.50 and 3.70 Å. One H lies 0.73 Å along the normal and 0.29 Å sideways from a site of O, with 1 Sn at 1.91 Å. From it, that site's other neighbours are 2 Sn at 2.10 and 2.90 Å. Those two sites are 2.21 Å apart. Of the host's atoms, these have drawn apart: O–Sn from 2.22 to 3.08 Å. The sheet bends by 0.3 Å across the cell.", "largest_moments_μB": ["Sn 0.56", "Sn 0.09", "Sn 0.08", "Sn 0.05"], "Bader_charges_e": ["Sn +0.18", "H -0.49"], "one_electron_levels_in_the_gap_eV": {"HSE06": ["0.06 (×2): up, filled, 60% on Sn, 38% on O", "0.16: up, filled, 60% on Sn, 39% on O", "0.22: up, filled, 61% on Sn, 29% on O, 11% on H", "1.95: up, filled, 83% on Sn, 13% on O", "2.12: up, filled, 81% on Sn, 17% on O", "3.74: up, empty, 77% on Sn, 21% on O", "3.89: up, empty, 74% on Sn, 24% on O", "0.07 (×2): down, filled, 61% on Sn, 38% on O", "0.16: down, filled, 60% on Sn, 39% on O", "0.28: down, filled, 61% on Sn, 29% on O, 11% on H", "2.06: down, filled, 83% on Sn, 13% on O", "3.34: down, empty, 77% on Sn, 20% on O", "3.78: down, empty, 78% on Sn, 20% on O", "3.94: down, empty, 73% on Sn, 24% on O"], "r²SCAN+rVV10 with spin–orbit coupling": ["0.07 (×2): filled", "0.11 (×2): filled", "0.21 (×2): filled", "0.32: filled", "0.36: filled", "1.78: filled", "1.87: filled", "2.00: filled", "2.89: empty", "3.33: empty"]}, "charge_correction_eV": 2.93, "nearest_atoms": ["Sn 0.18 -0.11 1.78", "H -0.23 1.05 -0.87", "Sn -2.01 1.10 -1.57", "O 1.59 -0.57 0.09", "Sn 1.82 1.05 -1.31", "Sn 0.02 2.89 1.36", "O -0.16 -2.99 -0.19", "O 1.68 2.85 -0.09", "O -1.73 3.12 -0.01", "O -2.25 -0.90 -0.89", "Sn 1.68 -2.56 -1.12", "Sn 3.50 -0.70 1.27", "Sn -3.37 -0.89 0.89"], "next_states_found": [{"higher_by_eV": {"HSE06": 0.05}, "net_spin_μB": 1, "structure": "One H lies 1.06 Å along the normal and 0.33 Å sideways from a site of O, with 2 Sn at 2.00 Å. From it, that site's other neighbours are 2 Sn at 3.08 and 3.11 Å. Of the host's atoms, these have drawn together: Sn–Sn from 3.78 to 3.04 Å. Of the host's atoms, these have drawn apart: O–Sn from 2.22 to 2.87 Å, O–Sn from 2.22 to 3.43 Å and O–Sn from 2.22 to 3.53 Å. The sheet bends by 0.3 Å across the cell."}]}], "lowest_neutral_shapes_of_the_search": [{"method": "r²SCAN+rVV10, roughly, in the small cell", "above_the_lowest_eV": 0.0, "net_spin_μB": 1, "structure": "One H lies 1.14 Å along the normal from a site of O, with 2 Sn at 2.02 Å. From it, that site's other neighbours are 4 O at 2.71 Å and 2 Sn at 2.95 Å."}, {"method": "r²SCAN+rVV10, roughly, in the small cell", "above_the_lowest_eV": 0.0, "net_spin_μB": 1, "structure": "One H lies 1.06 Å along the normal and 0.21 Å sideways from a site of O, with 2 Sn at 2.03 Å. From it, that site's other neighbours are 4 O at 2.67 (×2) and 2.72 (×2) Å and 2 Sn at 2.77 and 3.01 Å."}], "run_times": ["r²SCAN+rVV10 single point in our DFT code (64 atoms): 26 s on 4 vCPUs (AMD EPYC).", "r²SCAN+rVV10 rough relaxations of the search, up to eight in turn, in our DFT code, 16 runs (64 atoms): 110 to 2,038 s each on 4 vCPUs (AMD EPYC 9755).", "relaxations with a learned potential, and not DFT (64 atoms): 4 s on one shared H100.", "r²SCAN+rVV10 single point in our DFT code, 6 runs (100 atoms): 32 to 152 s each on 16 vCPUs (AMD EPYC, AMD EPYC 9755, Intel Xeon Platinum 8259CL).", "r²SCAN+rVV10 relaxation in our DFT code, 7 runs (100 atoms): 94 to 819 s each on 16 vCPUs (AMD EPYC 9755, Intel Xeon Platinum 8375C, Intel Xeon Platinum 8488C).", "HSE06 single point in our DFT code (100 atoms): 16 s on one H200.", "HSE06 relaxation in our DFT code, 13 runs (100 atoms): 13 to 86 s each on one H100.", "HSE06 search for a lower electronic state in our DFT code, 6 runs (100 atoms): 31 to 53 s each on one H100.", "r²SCAN+rVV10 search for a lower electronic state in our DFT code, 5 runs (100 atoms): 176 to 259 s each on 16 vCPUs (AMD EPYC 9755, Intel Xeon 6975P-C).", "screened hybrid single point in our DFT code (100 atoms): 31 s on one H200.", "screened hybrid single point with a search for a lower electronic state in our DFT code, 4 runs (100 atoms): 38 to 117 s each on one H100.", "rev-vdW-DF2 single point in our DFT code (100 atoms): 28 s on 16 vCPUs (AMD EPYC).", "rev-vdW-DF2 relaxation with a search for a lower electronic state in our DFT code, 4 runs (100 atoms): 97 to 400 s each on 16 vCPUs (AMD EPYC 9755, Intel Xeon 6975P-C, Intel Xeon Platinum 8488C).", "r²SCAN+rVV10 spin–orbit single point in our DFT code (100 atoms): 14 s on one H100.", "r²SCAN+rVV10 spin–orbit single point with a search for a lower electronic state in our DFT code, 4 runs (100 atoms): 13 to 26 s each on one H100."]}